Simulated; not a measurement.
{"formula": "Hf2ON2", "space_group": "P1", "property": "relaxed structure and formation energy", "method": {"name": "r²SCAN", "program": "dft", "known_error": "On compounds other than oxides and halides in our tests, it missed measured formation enthalpies by 0.06 eV per atom and volumes by 1.6% on average. Its competing phases and elements may have used any of our builds. Put on one zero, their energies agreed within 0.13 meV per atom in nine of ten, but about one magnetic run in fifty ended in another state."}, "notes": ["A learned potential took the relaxation's first steps, and DFT finished it. No distortion of lower symmetry was looked for, except any that an order of spins or orbitals brings, so the crystal may be unstable against one.", "The values with spin–orbit coupling rest on a further run, with no atom moved. All the others leave it out.", "The hull is built from a list of measured and predicted phases of these elements, in the same method. Most of those were relaxed by a learned potential and then loosely by DFT, which in a few left the potential's cell as it was.", "In our tests the cohesive energies of 22 transition metals missed by 0.4 eV per atom on average, and a compound carries its elements' errors in proportion.", "A label such as Hf1 counts that element's sites, in the structure's order.", "The formation energy is relative to hcp Hf, O₂ molecules and N₂ molecules.", "The gap in r²SCAN is typically 20 to 30% too narrow, by our tests."], "structure": {"cell": {"a": 8.684, "b": 8.697, "c": 8.715, "alpha": 109.47, "beta": 109.41, "gamma": 109.33}, "sites": [["Hf", "1a", 0, 0, 0], ["Hf", "1a", 0, 0.4886, 0.4977], ["Hf", "1a", 0.0416, 0.7482, 0.2729], ["Hf", "1a", 0.2101, 0.4549, 0.2372], ["Hf", "1a", 0.2378, 0.7639, 0.0168], ["Hf", "1a", 0.2464, 0.2767, 0.5192], ["Hf", "1a", 0.2746, 0.0185, 0.7234], ["Hf", "1a", 0.4671, 0.2469, 0.2112], ["Hf", "1a", 0.4857, 0.4872, 0.9688], ["Hf", "1a", 0.4917, 0.9795, 0.4898], ["Hf", "1a", 0.5259, 0.7382, 0.7748], ["Hf", "1a", 0.7128, 0.955, 0.2414], ["Hf", "1a", 0.7489, 0.1961, 0.9528], ["Hf", "1a", 0.7543, 0.7077, 0.4564], ["Hf", "1a", 0.7824, 0.5264, 0.7389], ["Hf", "1a", 0.965, 0.2356, 0.699], ["O", "1a", 0.2325, 0.9787, 0.9442], ["O", "1a", 0.4636, 0.5006, 0.2222], ["O", "1a", 0.5094, 0.0379, 0.2582], ["O", "1a", 0.5483, 0.2687, 0.0082], ["O", "1a", 0.7207, 0.2625, 0.7227], ["O", "1a", 0.7625, 0.765, 0.7149], ["O", "1a", 0.7655, 0.7225, 0.2139], ["O", "1a", 0.9462, 0.4549, 0.2119], ["N", "1a", 0.0031, 0.2292, 0.9536], ["N", "1a", 0.0282, 0.765, 0.5332], ["N", "1a", 0.0411, 0.5217, 0.7608], ["N", "1a", 0.2264, 0.2511, 0.7637], ["N", "1a", 0.2422, 0.2182, 0.2574], ["N", "1a", 0.2584, 0.023, 0.4715], ["N", "1a", 0.2686, 0.5393, 0.5186], ["N", "1a", 0.2712, 0.7156, 0.2478], ["N", "1a", 0.4523, 0.7173, 0.9789], ["N", "1a", 0.4898, 0.952, 0.7183], ["N", "1a", 0.5345, 0.4809, 0.7518], ["N", "1a", 0.719, 0.4439, 0.4538], ["N", "1a", 0.7319, 0.9516, 0.4963], ["N", "1a", 0.7718, 0.001, 0.0339], ["N", "1a", 0.9604, 0.216, 0.4377], ["N", "1a", 0.9822, 0.7543, 0.0218]], "relaxed_in": "r²SCAN", "before_relaxation": {"source": "a calculated one from the Materials Project", "space_group": "P1", "cell": {"a": 8.654, "b": 8.665, "c": 8.684, "alpha": 109.47, "beta": 109.42, "gamma": 109.32}, "sites": [["Hf", "1a", 0, 0, 0], ["Hf", "1a", 0.0001, 0.4891, 0.4976], ["Hf", "1a", 0.0418, 0.7484, 0.2736], ["Hf", "1a", 0.2102, 0.455, 0.2374], ["Hf", "1a", 0.2381, 0.7647, 0.0175], ["Hf", "1a", 0.2466, 0.2774, 0.5199], ["Hf", "1a", 0.2752, 0.0193, 0.7241], ["Hf", "1a", 0.4667, 0.247, 0.2109], ["Hf", "1a", 0.4863, 0.4878, 0.9698], ["Hf", "1a", 0.492, 0.9803, 0.49], ["Hf", "1a", 0.5264, 0.7387, 0.7753], ["Hf", "1a", 0.7126, 0.9551, 0.2416], ["Hf", "1a", 0.7491, 0.1964, 0.9528], ["Hf", "1a", 0.7542, 0.7077, 0.4564], ["Hf", "1a", 0.7827, 0.5268, 0.739], ["Hf", "1a", 0.965, 0.2362, 0.6992], ["O", "1a", 0.2322, 0.9794, 0.9444], ["O", "1a", 0.4635, 0.5004, 0.2222], ["O", "1a", 0.5089, 0.038, 0.258], ["O", "1a", 0.548, 0.2685, 0.0079], ["O", "1a", 0.7213, 0.263, 0.723], ["O", "1a", 0.7628, 0.765, 0.715], ["O", "1a", 0.7656, 0.7227, 0.2144], ["O", "1a", 0.9465, 0.4549, 0.2119], ["N", "1a", 0.0032, 0.2292, 0.9537], ["N", "1a", 0.0285, 0.7653, 0.5333], ["N", "1a", 0.0413, 0.5224, 0.761], ["N", "1a", 0.2267, 0.2518, 0.7641], ["N", "1a", 0.242, 0.2185, 0.2577], ["N", "1a", 0.2588, 0.0236, 0.4722], ["N", "1a", 0.2688, 0.5395, 0.519], ["N", "1a", 0.2714, 0.716, 0.2484], ["N", "1a", 0.4525, 0.7177, 0.9796], ["N", "1a", 0.4902, 0.9524, 0.7185], ["N", "1a", 0.535, 0.4815, 0.7525], ["N", "1a", 0.7191, 0.4442, 0.4536], ["N", "1a", 0.7318, 0.9518, 0.4962], ["N", "1a", 0.7717, 0.001, 0.0341], ["N", "1a", 0.9603, 0.2164, 0.438], ["N", "1a", 0.9825, 0.7546, 0.0223]]}}, "values": {"formation_energy_eV_per_atom": -2.465, "energy_above_hull_meV_per_atom": 2, "cohesive_energy_eV_per_atom": 7.49, "band_gap_eV": 2.32, "gap_is_direct": false, "least_direct_gap_eV": 2.38, "density_g_per_cm3": 10.49, "volume_Å3_per_atom": 12.7, "magnetic_order": "none", "formation_energy_with_spin_orbit_eV_per_atom": -2.461, "band_gap_with_spin_orbit_eV": 2.3, "least_direct_gap_with_spin_orbit_eV": 2.38, "dimensions_of_bonding": 3, "is_polar": true, "nearest_neighbours_Å": {"Hf–N": 2.05, "Hf–O": 2.11}, "neighbours": {"Hf1, Hf3, Hf4, Hf5, Hf10 and Hf15": "4 N at 2.07 to 2.27 Å and 2 O at 2.12 to 2.30 Å", "Hf2, Hf11 and Hf16": "5 N at 2.09 to 2.24 Å and 1 O at 2.24 to 2.28 Å", "Hf6": "6 N at 2.15 to 2.27 Å", "Hf7": "4 N (1 at 2.07, 2 at 2.14 and 1 at 2.17 Å) and 2 O at 2.19 and 2.37 Å", "Hf8": "2 N at 2.05 and 2.08 Å and 4 O at 2.11 to 2.26 Å", "Hf9": "3 N (1 at 2.06, 1 at 2.07 and 1 at 2.09 Å) and 3 O (2 at 2.24 and 1 at 2.25 Å) [HfN₃O₃ octahedron, angles 75 to 106°]", "Hf12": "4 N at 2.11 to 2.22 Å and 2 O at 2.15 and 2.17 Å", "Hf13 and Hf14": "3 N at 2.07 to 2.20 Å and 3 O at 2.11 to 2.23 Å", "O1, O2, O3, O5, O6 and O8": "4 Hf at 2.11 to 2.30 Å", "O4": "4 Hf at 2.15 to 2.37 Å", "O7": "4 Hf (1 at 2.17, 2 at 2.19 and 1 at 2.24 Å)", "N1, N2, N3, N4, N5, N6, N7, N8, N9, N10, N11, N12, N13, N14, N15 and N16": "4 Hf at 2.05 to 2.27 Å"}, "shortest_distances_of_other_pairs_Å": {"Hf–Hf": 3.18}, "lowest_mixture_of_other_formulas": [{"formula": "Hf3O3N2", "space_group": "Cmc2_1", "share_of_atoms": 0.533, "formation_energy_eV_per_atom": -2.988, "structure_is_from": "our own calculations"}, {"formula": "Hf3N4", "space_group": "Pnma", "share_of_atoms": 0.467, "formation_energy_eV_per_atom": -1.873, "structure_is_from": "the Materials Project"}], "energy_above_that_mixture_meV_per_atom": 2}, "notes_on_the_results": {"notes": ["Through its 0 to 4 O and 2 to 6 N, each Hf shares edges with 6 Hf, and corners with 6 Hf (Hf–N/O–Hf 121 to 130°).", "Another structure of this formula, one from the Materials Project in space group P1 too, lies 5 meV per atom below the crystal, which counts as a tie, and has nearly the same volume.", "No moments survive from a start with parallel spins.", "The band gap is indirect, from a point near k = (−0.33, 0.35, 0.26) to Γ. The least direct gap lies at Γ. Here k is in the reciprocal axes of the conventional cell."]}, "run_times": {"relaxation_and_ground_state": ["The learned potential PET-MAD, first guess at the structure, which DFT may not use (40 atoms): 19 s on 4 vCPUs (AMD EPYC).", "r²SCAN single point, 3 runs (40 atoms): from 11 s (18 k-points) to 2.6 min (96 k-points) on 16 vCPUs, summing to 3.7 min.", "r²SCAN relaxation (40 atoms, 3×3×3 k-mesh, 6 steps): 51 s on 16 vCPUs (Intel Xeon).", "r²SCAN single point with band energies, 3 runs (40 atoms, 3×3×3 k-mesh): from 54 s (bands at 19 k-points) to 5.6 min (bands at 134 k-points) on 16 vCPUs, summing to 7.9 min.", "r²SCAN+SOC single point with band energies (40 atoms, 18 k-points, bands at 15 k-points): 3.2 min on 16 vCPUs (Intel Xeon).", "Together these used 4.2 vCPU-hours."]}}